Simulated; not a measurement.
{"formula": "SrLaFeO4", "space_group": "I4mm", "property": "refractive index and optical absorption", "method": {"name": "r²SCAN+U by independent particles, moved to HSE06's gap, without excitons, local fields, phonons or spin–orbit coupling", "program": "dft", "known_error": "We have no test on magnets, and in our tests on 54 other crystals with direct gaps over 1.2 eV, it missed the refractive index measured below the gap by 3% on average."}, "notes": ["In a magnet one shift for all transitions is crude, and those within an ion's own shell, which colour many such crystals, are missing. r²SCAN+U misplaces the f levels of La, so the transitions from or to them are unreliable.", "The onsets share the error of HSE06's gap. In our tests on 44 magnetic insulators of 3d metals, HSE06 missed the measured gap, mostly an edge of absorption, by 0.7 eV on average, and was usually too wide.", "The remaining notes are on the crystal's structure and ground state.", "In our tests on oxides, the gap in r²SCAN with a U missed measured ones by 0.5 eV on average, and was about as often too wide as too narrow.", "r²SCAN+U can choose the wrong magnetic order, or give one to a crystal that really has none."], "values": {"refractive_index_at_long_wavelengths": 2.1, "electronic_permittivity": 4.42, "refractive_index_at_589_nm": 2.17, "refractive_index_at_589_nm_by_polarisation": {"across c": 2.17, "along c": 2.16}, "birefringence_at_long_wavelengths": 0.001, "birefringence_at_589_nm": 0.006, "abbe_number": 23, "onset_of_direct_absorption_at_1_per_μm_eV": 3.77, "onset_above_band_gap_eV": 0.17, "onset_of_direct_absorption_at_10_per_μm_eV": 4.53, "direct_absorption_at_589_nm_per_μm": 0, "efficiency_of_an_ideal_solar_cell_0.5_μm_thick_by_direct_absorption_percent": 0.5}, "structure": {"cell": {"a": 3.885, "c": 12.613}, "sites": [["Sr", "2a", 0, 0, 0], ["La", "2a", 0, 0, 0.2836], ["Fe", "2a", 0, 0, 0.6361], ["O", "2a", 0, 0, 0.4713], ["O", "2a", 0, 0, 0.8092], ["O", "4b", 0, 0.5, 0.1477]], "relaxed_in": "r²SCAN+U (U = 2.5 eV on Fe)", "starting_structure": "a calculated one from the Materials Project"}, "ground_state": {"method": "r²SCAN+U", "program": "dft", "energy_above_hull_meV_per_atom": 11, "magnetic_order": "antiferromagnetic"}, "notes_on_the_results": {"notes": ["Every transition is moved up by 0.97 eV, which makes the least direct gap 3.60 eV, as in HSE06. That is also its band gap.", "The transition across r²SCAN+U's least direct gap is weak: its Kane energy 2|p|²/m is 0.03 eV, as a mean over polarisations (0.00 across c and 0.10 along c). The first transition at that point whose mean Kane energy is 1 eV or more lies 1.65 eV higher.", "The polarisations' onsets lie close together: their spread, from where one reaches 1 per μm to where all do, is 0.07 eV.", "Up to 11 eV, the mean ε₂, smoothed, has 5 peaks, of which the lowest in energy and the most prominent are 4.5 at 5.4 eV, 4.2 at 6.6 eV, 4.6 at 7.7 eV and 5.2 at 8.9 eV.", "The remaining notes are on the crystal's structure and ground state.", "The crystal lies 11 meV per atom above another structure of this formula, one from our own calculations in space group P4/nmm."]}, "run_times": {"this_property": ["HSE06 single point with band energies (14 atoms, 36 k-points, bands at 6 k-points, spin-polarised): 28 s on 16 vCPUs (AMD EPYC).", "r²SCAN+U single point with independent-particle optics, 2 runs (14 atoms, 200 k-points, spin-polarised): 39 s (1 k-point for the optics, 67 empty bands) and 6.7 min (86 empty bands) on 16 vCPUs (AMD EPYC).", "Together these used 2.1 vCPU-hours."]}}